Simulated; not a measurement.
{"formula": "KIn2AcBr6", "space_group": "R3", "property": "effective masses", "method": {"name": "r²SCAN+rVV10 without spin–orbit coupling or phonons, as the bare bands' conductivity masses, averaged over each edge's carriers at 300 K", "program": "The DFT code and BoltzTraP2 26.3.1"}, "notes": ["A carrier's mass is the harmonic mean over directions.", "The distance to the next band is the least at one k-point, among the states within 0.1 eV of the edge.", "Spin–orbit coupling on its heavy atoms can change the masses markedly.", "Coordinates of k are in the reciprocal axes of the conventional cell.", "The remaining notes are on the crystal's structure and ground state.", "The gap of a halide in r²SCAN+rVV10 is typically 25 to 35% too narrow, by our tests."], "caution": "Some of these results are doubtful; see the notes after them.", "values": {"electron_mass_mₑ": 1.3, "electron_masses_by_direction_mₑ": {"in the ab plane": 1.4, "along c": 1.2}, "electron_density_of_states_mass_mₑ": 3.8, "effective_density_of_conduction_states_at_300_K_per_cm3": 1.9e+20, "conduction_bottom_at": "near k = (0.16, 0.37, 0.91)", "distance_to_the_next_conduction_band_eV": 0.14, "hole_mass_mₑ": 3.1, "hole_masses_by_direction_mₑ": {"in the ab plane": 2.2, "along c": 25}, "hole_density_of_states_mass_mₑ": 4.0, "effective_density_of_valence_states_at_300_K_per_cm3": 2e+20, "valence_top_at": "Γ", "distance_to_the_next_valence_band_eV": 0.19}, "structure": {"cell": {"a": 8.392, "c": 18.939}, "sites": [["K", "3a", 0, 0, 0], ["In", "3a", 0, 0, 0.2292], ["In", "3a", 0, 0, 0.7436], ["Ac", "3a", 0, 0, 0.5176], ["Br", "9b", 0.0199, 0.4016, 0.7819], ["Br", "9b", 0.0008, 0.73, 0.6252]], "relaxed_in": "r²SCAN+rVV10", "starting_structure": "a calculated one from the Alexandria database"}, "ground_state": {"method": "r²SCAN+rVV10", "program": "dft", "energy_above_hull_meV_per_atom": 96, "magnetic_order": "none"}, "notes_on_the_results": {"notes": ["With spin–orbit coupling the valence top is at a point near k = (0, 0, 0.5), so the holes' masses may differ from these.", "The remaining notes are on the crystal's structure and ground state.", "The crystal's relaxation moved far from the starting structure."], "on_the_method": {"known_error": "We have no test on bands as narrow as its holes', whose masses depend strongly on the functional, and whose real carriers often hop as small polarons, while in our tests the electrons' masses of 12 semiconductors were 8% off HSE06's."}}, "run_times": {"this_property": ["r²SCAN+rVV10 single point with band energies, 2 runs (10 atoms, 3×3×3 k-mesh): 36 s (bands at 1 k-point) and 58 s (bands at 30 k-points) on 4 vCPUs (Intel Xeon).", "r²SCAN+rVV10 single point with band energies, 4 runs (10 atoms, 3×3×3 k-mesh): from 68 s (bands at 232 k-points) to 1.9 min (bands at 248 k-points) on 16 vCPUs (Intel Xeon), summing to 5.5 min.", "BoltzTraP2, band interpolation and Boltzmann transport (10 atoms, 5 bands, 470 irreducible k-points): 4 s on 4 vCPUs (AMD EPYC).", "Together these used 95 vCPU-minutes."]}}